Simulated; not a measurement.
{"formula": "Tl3InO3", "space_group": "P2_1/m", "property": "spin–orbit splittings at the band edges", "method": {"name": "r²SCAN with spin–orbit coupling", "program": "dft", "known_error": "In our tests on 11 semiconductors with no atom heavier than tellurium, r²SCAN's split-off energies were typically 5% under the measured ones (in Carrier and Wei, arXiv:cond-mat/0403409), while its gaps are usually too narrow, and its spin splittings have had only one test against measurement (Sakano et al., arXiv:1205.3005)."}, "notes": ["The bands, and so the gap, were made self-consistent with spin–orbit coupling, with no atom moved.", "The crystal has an inversion, which with time reversal keeps every level twofold, so no band's spins are split.", "Coordinates of k are in the reciprocal axes of the conventional cell.", "The remaining notes are on the crystal's structure and ground state.", "The gap of an oxide of Zn, Cd, In or tetravalent Sn in r²SCAN+rVV10 is often half the real one.", "With spin–orbit coupling a gap in r²SCAN+rVV10 is usually too narrow, so it needn't be nearer the real one than the gap without."], "caution": "The crystal's structure or ground state is in some doubt; see the notes after the results.", "structure": {"cell": {"a": 7.548, "b": 3.365, "c": 10.286, "beta": 91.41}, "sites": [["Tl", "2e", 0.1193, 0.25, 0.3588], ["Tl", "2e", 0.6237, 0.25, 0.8693], ["Tl", "2e", 0.6528, 0.25, 0.3566], ["In", "2e", 0.1186, 0.25, 0.894], ["O", "2e", 0.1112, 0.25, 0.6857], ["O", "2e", 0.0797, 0.25, 0.1045], ["O", "2e", 0.6926, 0.25, 0.0969]], "relaxed_in": "r²SCAN+rVV10", "starting_structure": "a calculated one from the Alexandria database"}, "values": {"r²SCAN_gap_without_the_coupling_eV": 1.19, "r²SCAN_gap_with_the_coupling_eV": 1.08, "valence_top_at": "near k = (0.5, 0.47, −0.01)", "conduction_bottom_at": "near k = (0, 0.48, 0)", "valence_spin_splitting_meV": 0, "valence_spin_splitting_coefficient_α_eV_Å": 0, "conduction_spin_splitting_meV": 0, "conduction_spin_splitting_coefficient_α_eV_Å": 0}, "ground_state": {"method": "r²SCAN+rVV10", "program": "dft", "energy_above_hull_meV_per_atom": 0, "magnetic_order": "none"}, "notes_on_the_results": {"notes": ["Without the coupling, neither edge is a threefold level that lies clear of the other bands, so no split-off energy is given.", "The remaining notes are on the crystal's structure and ground state.", "The crystal's relaxation moved far from the starting structure."]}, "run_times": {"this_property": ["r²SCAN single point, 2 runs (14 atoms): 20 s (36 k-points) and 44 s (144 k-points) on 4 vCPUs (Intel Xeon).", "r²SCAN single point with band energies, 2 runs (14 atoms, 36 k-points): 6 s (bands at 52 k-points) and 15 s (bands at 81 k-points) on 16 vCPUs (Intel Xeon).", "r²SCAN single point with band energies, 3 runs (14 atoms, 36 k-points): from 21 s (bands at 18 k-points) to 37 s (bands at 40 k-points) on 4 vCPUs (Intel Xeon), summing to 92 s.", "r²SCAN+SOC single point with band energies (14 atoms, 36 k-points, with a search for the band edges over many further k-points): 27 s on 16 vCPUs (Intel Xeon).", "Together these used 23 vCPU-minutes."]}}